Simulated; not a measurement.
{"formula": "C9H15NO8", "space_group": "P2_1", "property": "effective masses", "method": {"name": "r²SCAN+rVV10 without spin–orbit coupling or phonons, as the bare bands' conductivity masses, averaged over each edge's carriers at 300 K", "program": "The DFT code and BoltzTraP2 26.3.1"}, "notes": ["A carrier's mass is the harmonic mean over directions.", "The distance to the next band is the least at one k-point, among the states within 0.1 eV of the edge.", "Values are capped at 50 mₑ. A heavier mass is only rough, and the interpolation's noise can make it far too light.", "Coordinates of k are in the reciprocal axes of the conventional cell.", "The remaining notes are on the crystal's structure and ground state.", "In a crystal of molecules, the gap in r²SCAN+rVV10 was typically 35 to 45% narrower than by G₀W₀ in our tests."], "values": {"electron_mass_mₑ": 3.3, "electron_masses_by_direction_mₑ": {"along a": 1.2, "along b": 12, "normal to the ab plane": "over 50"}, "electron_density_of_states_mass_mₑ": 4.6, "effective_density_of_conduction_states_at_300_K_per_cm3": 2.5e+20, "conduction_bottom_at": "zone-boundary point k = (0.5, 0, −0.5)", "distance_to_the_next_conduction_band_eV": 0.0, "hole_mass_mₑ": 6.1, "hole_masses_by_direction_mₑ": {"along a": 2.0, "along b": "over 50", "normal to the ab plane": "over 50"}, "hole_density_of_states_mass_mₑ": 10, "effective_density_of_valence_states_at_300_K_per_cm3": 8.5e+20, "valence_top_at": "zone-boundary point k = (0.5, 0, −0.5)", "distance_to_the_next_valence_band_eV": 0.0}, "structure": {"cell": {"a": 5.061, "b": 8.362, "c": 12.889, "beta": 95.35}, "sites": [["C", "2a", 0.0322, 0, 0.4061], ["C", "2a", 0.0645, 0.419, 0.7657], ["C", "2a", 0.1051, 0.0116, 0.2969], ["C", "2a", 0.1433, 0.9322, 0.5917], ["C", "2a", 0.1603, 0.4875, 0.1912], ["C", "2a", 0.2485, 0.3485, 0.7], ["C", "2a", 0.2434, 0.926, 0.4846], ["C", "2a", 0.3812, 0.6233, 0.0521], ["C", "2a", 0.4246, 0.0903, 0.0276], ["H", "2a", -0.0446, 0.8658, 0.5898], ["H", "2a", 0.0238, 0.6164, 0.564], ["H", "2a", 0.009, 0.4368, 0.1353], ["H", "2a", 0.0614, 0.9285, 0.0948], ["H", "2a", 0.1029, 0.0564, 0.6109], ["H", "2a", 0.099, 0.6046, 0.2171], ["H", "2a", 0.2032, 0.4084, 0.2572], ["H", "2a", 0.1799, 0.6168, 0.014], ["H", "2a", 0.3408, 0.1224, 0.2034], ["H", "2a", 0.393, 0.7568, 0.4009], ["H", "2a", 0.3991, 0.7717, 0.6484], ["H", "2a", 0.4245, 0.9981, 0.4841], ["H", "2a", 0.4131, 0.743, 0.0838], ["H", "2a", 0.4667, 0.3961, 0.1139], ["H", "2a", 0.449, 0.047, 0.8051], ["O", "2a", 0.0889, 0.3852, 0.8682], ["O", "2a", 0.1988, 0.3997, 0.6006], ["O", "2a", 0.2681, 0.9752, 0.0127], ["O", "2a", 0.2925, 0.7637, 0.462], ["O", "2a", 0.3095, 0.1027, 0.2803], ["O", "2a", 0.3308, 0.8728, 0.6708], ["O", "2a", 0.4382, 0.1828, 0.1054], ["O", "2a", 0.4319, 0.2543, 0.7219], ["N", "2a", 0.4081, 0.5073, 0.1393]], "relaxed_in": "r²SCAN+rVV10", "starting_structure": "a measured one from the Crystallography Open Database"}, "ground_state": {"method": "r²SCAN+rVV10", "program": "dft", "energy_above_hull_meV_per_atom": 194, "magnetic_order": "none"}, "notes_on_the_results": {"notes": ["Electrons, whose edge lies at the zone-boundary point k = (0.5, 0, −0.5): 1.22 mₑ along a, 11.8 along b and 250 normal to the ab plane, with a harmonic mean of 3.31. Their density-of-states mass, with all bands and valleys, is 4.60 mₑ. At the edge's own wavevector, the next band lies 0.11 eV higher. Among the states within 0.1 eV of the edge, that vertical distance falls to zero.", "Holes, whose edge lies at the zone-boundary point k = (0.5, 0, −0.5): 2.04 mₑ along a, 420 along b and 720 normal to the ab plane, with a harmonic mean of 6.07. Their density-of-states mass, with all bands and valleys, is 10.5 mₑ. At the edge's own wavevector, the next band lies 0.01 eV lower. Among the states within 0.1 eV of the edge, that vertical distance falls to zero."], "on_the_method": {"known_error": "We have no test on crystals of molecules or on bands as narrow as its electrons' and holes', whose masses depend strongly on the functional, and whose real carriers often hop as small polarons."}}, "run_times": {"this_property": ["r²SCAN+rVV10 single point with band energies, 5 runs (66 atoms, 24 k-points): from 43 s (bands at 77 k-points) to 95 s (bands at 320 k-points) on 16 vCPUs, summing to 5.5 min.", "BoltzTraP2, band interpolation and Boltzmann transport (66 atoms, 4 bands, 201 irreducible k-points): 4 s on 4 vCPUs (AMD EPYC).", "Together these used 88 vCPU-minutes."]}}